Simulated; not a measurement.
{"property": "adsorption energy", "adsorbate": "O3", "adsorbate_name": "ozone", "adsorbate_formula": "O3", "surface": "Pt(111), with a quarter layer of O in fcc hollows (2×2)", "series": ["Adsorption of oxidants on Pt(111), with a quarter layer of O in fcc hollows (2×2), changing the oxidant", "Adsorption of O3 on metals with adsorbed O, changing the metal, with its usual cover of O"], "definition": "The energy of the slab with one adsorbate, less those of the relaxed clean slab and the free adsorbate, so that a negative one means binding. It has no zero-point, thermal or spin–orbit term.", "method": "Plane-wave PAW DFT, with a dipole correction and Gaussian smearing of 0.2 eV, extrapolated to none. r²SCAN+rVV10 relaxed the slabs at a cutoff of 570 eV with a shifted 2×2 mesh, and their energies are single points with a Γ-centred 3×3 mesh. rev-vdW-DF2 and vdW-DF2 each relaxed the lowest structure and its references again, with no search of its own (so a looser form may be lower in it) and with the slab scaled to its own lattice, at 510 eV (570 for vdW-DF2). The free adsorbate is in a box, at Γ with 0.01 eV of smearing. The DFT code's cutoffs are the middle of a smooth edge, and its single points have its search for lower electronic states. The slab's runs have no spin.", "slab": "The slab was cut from the bulk crystal, with 4 atomic layers. The lowest 2 are held at the bulk's places. Its cell has 64 Pt and 4 O, and one adsorbate on one side, which is 0.94 per nm².", "search": "The learned potential PET-MAD with D3 and another learned potential proposed poses from 208 starts and 24 further moves. DFT took a few steps in 13 trials, and went on to relax 6. The search was for the whole molecule, and didn't look for its reactions, whose products may lie much lower. Starts were put in contact, so a barrier may lie between the gas and a structure here.", "known_errors": "This sort of face wasn't checked against measurements. On others r²SCAN+rVV10 mostly bound small adsorbates too strongly, with mean errors of 23% for atoms, radicals and CO on bare metals, 31% for other molecules there and 41% on bare conducting compounds. Against the RPA on its own structures, on Cu, Ru, Mo and TiN, r²SCAN+rVV10 bound molecules more strongly by 0.42 eV on average (44%, in 38 cases), and atoms and radicals by 0.45 eV (12%, in 17). rev-vdW-DF2 did so by 21% and 13%. In 70 random cases, two searches that were at least as thorough as this one differed by over 0.05 eV in five (by up to 1.2 eV, or about 50%), and in a sixth only one of them found a minimum with the molecule whole. So a lower structure is missed in a few per cent or more. In 25 cases, 1.3 to 2 times the area moved the energy by 0.02 eV on average (1%), and 0.19 at most. On ten metallic faces two more held layers moved CO's and O's energies by 0.06 eV on average (2%), and by 0.13 at most.", "adsorption_energy_eV": {"r²SCAN+rVV10": -1.69, "rev-vdW-DF2": -1.36, "vdW-DF2": -1.26}, "agreement": "The 3 functionals agree on the sign. They span 0.43 eV, or 25% of r²SCAN+rVV10's value.", "lower_product_from_another_start": {"about": "So in r²SCAN+rVV10 the whole adsorbate is at best metastable. The barrier to this wasn't calculated and may be high, and other products may lie lower.", "binding": "It is split into O2 (bonded to the surface's Pt) and O (bonded to the surface's Pt). Within the adsorbate 1 O–O bond opened.", "energy_from_the_same_zero_eV": {"r²SCAN+rVV10": -2.54, "rev-vdW-DF2": -2.17, "vdW-DF2": -2.5}}, "in_r²SCAN+rVV10": {"geometry": {"about": "A bond here is a distance within 0.4 Å of the sum of two covalent radii, or 0.3 Å with H.", "binding": "2 of its O are each bonded to 1 Pt of the surface. Within the slab 2 Pt–O bonds opened and 2 Pt–O bonds formed.", "bonds_to_the_surface": {"adsorbate O (which had bonds to 1 O) to surface Pt (which had 1 O among its neighbours)": {"ang": [2.01, 2.01], "bond_index_ICOBI": [0.49, 0.48]}}, "height_of_its_lowest_O_over_the_outermost_O_ang": 0.9, "its_most_changed_bonds_free_and_adsorbed_ang": {"O–O": [[1.257, 1.388], [1.257, 1.383]]}, "largest_move_in_the_slab_but_for_H_ang": {"O": 2.72}, "shortest_distance_to_its_periodic_images_ang": 8.82}, "parts_of_the_energy_eV": {"straining_the_slab": 0.42, "straining_the_adsorbate": 0.74, "joining_the_two_in_those_shapes": -2.85}, "rVV10's_term_within_the_whole_eV": -0.31, "bader_charges_e": {"net_on_the_adsorbate's_atoms": -0.65, "at_its_closest_bonds_before_and_after": {"adsorbate O (which had bonds to 1 O)": [-0.12, -0.34], "surface Pt (which had 1 O among its neighbours)": [0.25, 0.3]}}, "dipole_of_the_free_adsorbate_debye": 0.65, "work_function_clean_and_covered_eV": [5.89, 6.27], "d_band_centre_of_the_clean_site_from_the_fermi_level_eV": {"Pt": -2.83}, "vibrations": {"about": "Harmonic and unscaled. The slab is fixed. Modes against the surface are rough, and those under 100 cm⁻¹ aren't listed.", "free_per_cm": [1244, 1152, 749], "adsorbed_per_cm": [862, 602, 566, 453, 446, 295, 161, 113], "change_of_zero_point_energy_on_adsorption_eV": 0.03}, "other_relaxed_structures": [{"binding": "2 of its O are each bonded to 1 Pt of the surface.", "closest_bonds": ["adsorbate O (which had bonds to 1 O) to surface Pt, 2.01 Å", "adsorbate O (which had bonds to 1 O) to surface Pt (which had 1 O among its neighbours), 2.10 Å"], "energy_from_the_same_zero_eV": -1.58}, {"binding": "1 of its O is bonded to 1 Pt of the surface; 1 of its O is bonded to 2 Pt of the surface.", "closest_bonds": ["adsorbate O (which had bonds to 1 O) to surface Pt, 1.99 Å", "adsorbate O (which had bonds to 1 O) to surface Pt (which had 1 O among its neighbours), 2.25 Å"], "energy_from_the_same_zero_eV": -1.56}], "structure": {"about": "In Å, from the slab's nearest atom, with z along the outward normal.", "cell_ang": [[11.102, 0.0, 0.0], [-5.551, 9.615, 0.0], [0.0, 0.0, 25.0]], "adsorbate": ["O -1.26 2.23 1.96", "O -0.13 1.54 2.36", "O -0.21 0.20 1.99"], "nearest_atoms_of_the_slab": ["Pt 0.00 0.00 0.00", "Pt -1.39 2.43 -0.03", "Pt 1.35 2.31 -0.11", "O 1.31 3.98 1.02", "Pt -2.78 0.03 -0.19", "Pt -1.34 -2.32 -0.11", "Pt -4.12 2.46 -0.09", "Pt -0.06 4.88 -0.15", "Pt -2.81 4.77 -0.07", "Pt 1.33 -2.36 -0.09", "Pt 2.78 0.00 -0.17"]}}, "as_the_other_functionals_relaxed_it": {"rev-vdW-DF2": {"lattice_longer_by_percent": 0.7, "bond_from_its_O_to_Pt_ang": 2.03}, "vdW-DF2": {"lattice_longer_by_percent": 4.9, "bond_from_its_O_to_Pt_ang": 2.08}}, "orbital_levels_from_the_vacuum_eV": {"about": "An empty level within 1.2 eV of the vacuum is left out.", "r²SCAN+rVV10": {"free_adsorbate": {"highest_filled": -8.2, "lowest_empty": -6.0}}}, "runs_below": "They are those on the slab with its adsorbate, and any that ran out of memory. The references' had like inputs, and are left out with their warnings. The first steps were stopped after six on purpose, which the DFT code can call a failure.", "run_times": ["relaxations with a learned potential, and not DFT (71 atoms): 8 s on one shared H100.", "search for poses with the learned potential PET-MAD-S 1.6.0 and D3 (71 atoms): 638 s on 16 vCPUs (AMD EPYC).", "r²SCAN+rVV10 first steps from several poses in the DFT code, 4 runs (71 atoms): 949 to 2,044 s each on 8 vCPUs (Intel Xeon).", "r²SCAN+rVV10 relaxation, 4 runs (71 atoms): 144 to 493 s each on 8 vCPUs (AMD EPYC, Intel Xeon).", "r²SCAN+rVV10 forces at displaced structures, for vibrations, in the DFT code (71 atoms): 1,291 s on 8 vCPUs (AMD EPYC).", "r²SCAN+rVV10 single point, 4 runs (71 atoms): 334 to 579 s each on 8 vCPUs (AMD EPYC).", "rev-vdW-DF2 relaxation, 2 runs (71 atoms): 119 to 130 s each on 8 vCPUs (AMD EPYC).", "rev-vdW-DF2 single point, 2 runs (71 atoms): 121 s each on 8 vCPUs (Intel Xeon).", "vdW-DF2 relaxation, 2 runs (71 atoms): 332 to 343 s each on 8 vCPUs (AMD EPYC, Intel Xeon).", "vdW-DF2 single point, 2 runs (71 atoms): 90 to 238 s each on 8 vCPUs (AMD EPYC, Intel Xeon)."]}